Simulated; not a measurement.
{"series": "H beside C on the Ga site of GaN in a stack of SiO₂ on the polar faces of GaN, by its depth at interface 1, the Ga face, (0001), of GaN under SiO₂", "what_changes": "its depth, and with it the local bonds and strain, which differ from site to site", "about": "These values are gathered from the members' own records, and the series may have further members that aren't given here. A pair of members is compared in the methods that have both. The methods disagree on it if two put it in opposite orders, each by more than any stated margin, and it's otherwise too close to tell if one is within that margin. Signs are counted likewise. A percentage is null where the mean size is within the margin. Agreement between methods doesn't show that they're right.", "quantities": [{"quantity": "the binding energy against the free atoms or radicals, in eV, with the Fermi level at mid-gap in GaN", "methods_and_checks": ["Plane-wave PAW DFT, with waves that fade out about a cutoff of 510 eV and end at 561, the one k-point (¼, ¼, ¼) and 0.01 eV of Gaussian smearing. The meta-GGA r²SCAN and the screened hybrid HSE06 each relaxed all the atoms, at a fixed lattice. The learned potential PET-MAD proposed the forms. Each defect is in its lowest held charge, and a group such as OH is whole unless a note says otherwise. A layer's band edges are calculated apart, in the same functional on a k-mesh, and lined up by the potential at its inner atoms. They are the bulk material's, and lack a thin layer's confinement, though a monolayer's are those of the lone sheet. A crystal's have r²SCAN's shift from spin–orbit coupling, which nothing else has, and a glass's lie in the tails of its bands. Against 10 measured activation energies of H₂'s reaction with dangling bonds and of the H's loss, with zero-point terms, HSE06 was 0.35 eV off on average (16% of their size). That missed our marks, but beat predicting no change between like cases. The others' mean misses were: HISS 0.36 eV (17%), r²SCAN 0.39 eV (18%). At the Si and Ge of a channel, its barriers counted from H₂ in the gas were on average 0.33 eV too low (21%), and its energies to free an H atom 0.48 eV too high (18%). Some of the measured barriers count from H₂ dissolved in the oxide, which could move that first error by 0.1 eV (6%) either way. Those are all in Si, SiGe, SiC or SiO₂, and no other material's, passivant's or step's energy was checked. r²SCAN's anharmonic X–H stretches were on average 2.6% from 12 measured ones, some of them on free surfaces. That failed our check, as it did no better between like cases than predicting no change. Against 10 measured levels of dangling bonds at Si and SiC under SiO₂, HSE06 was 0.58 eV off on average (28% of the gap). That failed our check, as it did no better between like cases than predicting no change. On Si its +1/0 levels were on average 0.31 eV too low (28%), and its 0/−1 levels 0.13 eV too high (12%). On SiC those of a C adatom over a second-layer C, which may not be the measured centre, were 2.01 eV too high (62%). On the hollow site, which was tried afterwards, its +1/0 level was 0.43 eV too low (13%), and its 0/−1 level 0.92 eV too high (28%). Against 46 measured levels of main-group defects in bulk crystals, placed in the middle of such stacks' channels, HSE06 gave a value for 43, and was 0.13 eV off on average (7% of the gap). That missed our marks, but beat predicting no change between like cases. Against 24 measured levels of transition metals placed likewise, HSE06 was 0.18 eV off on average (13% of the gap). That passed our check. Against 9 measured levels in insulators, which are less surely assigned, HSE06 gave a value for 7, and was 0.54 eV off on average (8% of the insulator's calculated gap), mostly too low. That missed our marks, but beat predicting no change between like cases. Against 36 measured valence offsets at insulators, HSE06 was 0.73 eV off on average (36% of their size), mostly too low. That missed our marks, but beat predicting no change between like cases. HSE06's isotropic hyperfine couplings were a median of 22% from 9 measured ones. That missed our marks, but beat predicting no change between like cases. For SiO₂ on the polar faces of GaN, the HSE06 barrier for holes from GaN into amorphous SiO₂, at its (0001) face, is 1.16 eV (53%) under the median of 4 laboratories' measurements, which span 1.4 eV. For SiO₂ on the polar faces of GaN, the HSE06 barrier for holes from GaN into amorphous SiO₂, at its (000-1) face, is 1.60 eV (60%) under the median of 2 laboratories' measurements, which span 1.1 eV. For SiO₂ on the polar faces of GaN, the HSE06 barrier for electrons from GaN into amorphous SiO₂, at its (0001) face, is 0.31 eV (11%) over one laboratory's measurement. For SiO₂ on the polar faces of GaN, the HSE06 barrier for electrons from GaN into amorphous SiO₂, at its (000-1) face, is 1.10 eV (52%) over one laboratory's measurement."], "members": [{"member": "at a depth of 1.3 Å (Ga147, which was bonded to three N and one O)", "note": "At mid-gap HSE06 has the charge +1 when bare, and +2 with the passivant. Bare: In HSE06 these atoms have left their sites in the clean stack, by up to 2.0 Å: in charge +3, +2, +1, 0 and −2, O241; in charge −1, C267. The energies and levels of such a charge include that rearrangement. Bare: In HSE06's charge +3 the stack's own anions have bonded to each other (N133–O241), which takes two holes. A level that makes such a bond may be the stack's own, and the search reaches it beside only some defects. With the passivant: In HSE06 these atoms have left their sites in the clean stack, by up to 1.9 Å: in charge +4 and +3, O241; in charge +2 and +1, C267 and O241; in charge 0, −1 and −2, C267. The energies and levels of such a charge include that rearrangement.", "HSE06": 3.36, "HISS": 3.61, "r²SCAN": 3.3}, {"member": "at a depth of 3.7 Å (Ga116, which was bonded to four N)", "note": "At mid-gap HSE06 has the charge +1 when bare, and +2 with the passivant. In HSE06's charge +2 and +1 the passivant isn't bonded to C267, as it is in the rest. A level between the two sorts moves the passivant, which may have a barrier.", "HSE06": 3.15, "HISS": 3.17, "r²SCAN": 3.0}, {"member": "at a depth of 6.3 Å (Ga87, which was bonded to four N)", "note": "At mid-gap HSE06 has the charge +1 when bare, and +2 with the passivant. In HSE06's charge +2 and +1 the passivant isn't bonded to C267, as it is in the rest. A level between the two sorts moves the passivant, which may have a barrier.", "HSE06": 3.06, "HISS": 3.04, "r²SCAN": 3.02}], "agreement": {"margin": 0.05, "all methods": {"on_each_member's_sign": {"agree": 3, "disagree": 0}, "on_each_pair's_order": {"agree": 2, "disagree": 0, "too_close_to_tell": 1}}, "HISS against HSE06": {"on_each_member's_sign": {"agree": 3, "disagree": 0}, "on_each_pair's_order": {"agree": 3, "disagree": 0}, "mean_difference": 0.0833, "mean_absolute_difference_as_percent_of_the_mean_size": 3.0, "mean_absolute_difference_in_changes_between_members_as_percent_of_their_mean_size": 90.0}, "r²SCAN against HSE06": {"on_each_member's_sign": {"agree": 3, "disagree": 0}, "on_each_pair's_order": {"agree": 2, "disagree": 0, "too_close_to_tell": 1}, "mean_difference": -0.0833, "mean_absolute_difference_as_percent_of_the_mean_size": 2.6, "mean_absolute_difference_in_changes_between_members_as_percent_of_their_mean_size": 36.7}}}, {"quantity": "the energy that passivation takes up, in eV, with atoms exchanged with their elements and the Fermi level at mid-gap in GaN", "methods_and_checks": ["Plane-wave PAW DFT, with waves that fade out about a cutoff of 510 eV and end at 561, the one k-point (¼, ¼, ¼) and 0.01 eV of Gaussian smearing. The meta-GGA r²SCAN and the screened hybrid HSE06 each relaxed all the atoms, at a fixed lattice. The learned potential PET-MAD proposed the forms. Each defect is in its lowest held charge, and a group such as OH is whole unless a note says otherwise. A layer's band edges are calculated apart, in the same functional on a k-mesh, and lined up by the potential at its inner atoms. They are the bulk material's, and lack a thin layer's confinement, though a monolayer's are those of the lone sheet. A crystal's have r²SCAN's shift from spin–orbit coupling, which nothing else has, and a glass's lie in the tails of its bands. Against 10 measured activation energies of H₂'s reaction with dangling bonds and of the H's loss, with zero-point terms, HSE06 was 0.35 eV off on average (16% of their size). That missed our marks, but beat predicting no change between like cases. The others' mean misses were: HISS 0.36 eV (17%), r²SCAN 0.39 eV (18%). At the Si and Ge of a channel, its barriers counted from H₂ in the gas were on average 0.33 eV too low (21%), and its energies to free an H atom 0.48 eV too high (18%). Some of the measured barriers count from H₂ dissolved in the oxide, which could move that first error by 0.1 eV (6%) either way. Those are all in Si, SiGe, SiC or SiO₂, and no other material's, passivant's or step's energy was checked. r²SCAN's anharmonic X–H stretches were on average 2.6% from 12 measured ones, some of them on free surfaces. That failed our check, as it did no better between like cases than predicting no change. Against 10 measured levels of dangling bonds at Si and SiC under SiO₂, HSE06 was 0.58 eV off on average (28% of the gap). That failed our check, as it did no better between like cases than predicting no change. On Si its +1/0 levels were on average 0.31 eV too low (28%), and its 0/−1 levels 0.13 eV too high (12%). On SiC those of a C adatom over a second-layer C, which may not be the measured centre, were 2.01 eV too high (62%). On the hollow site, which was tried afterwards, its +1/0 level was 0.43 eV too low (13%), and its 0/−1 level 0.92 eV too high (28%). Against 46 measured levels of main-group defects in bulk crystals, placed in the middle of such stacks' channels, HSE06 gave a value for 43, and was 0.13 eV off on average (7% of the gap). That missed our marks, but beat predicting no change between like cases. Against 24 measured levels of transition metals placed likewise, HSE06 was 0.18 eV off on average (13% of the gap). That passed our check. Against 9 measured levels in insulators, which are less surely assigned, HSE06 gave a value for 7, and was 0.54 eV off on average (8% of the insulator's calculated gap), mostly too low. That missed our marks, but beat predicting no change between like cases. Against 36 measured valence offsets at insulators, HSE06 was 0.73 eV off on average (36% of their size), mostly too low. That missed our marks, but beat predicting no change between like cases. HSE06's isotropic hyperfine couplings were a median of 22% from 9 measured ones. That missed our marks, but beat predicting no change between like cases. For SiO₂ on the polar faces of GaN, the HSE06 barrier for holes from GaN into amorphous SiO₂, at its (0001) face, is 1.16 eV (53%) under the median of 4 laboratories' measurements, which span 1.4 eV. For SiO₂ on the polar faces of GaN, the HSE06 barrier for holes from GaN into amorphous SiO₂, at its (000-1) face, is 1.60 eV (60%) under the median of 2 laboratories' measurements, which span 1.1 eV. For SiO₂ on the polar faces of GaN, the HSE06 barrier for electrons from GaN into amorphous SiO₂, at its (0001) face, is 0.31 eV (11%) over one laboratory's measurement. For SiO₂ on the polar faces of GaN, the HSE06 barrier for electrons from GaN into amorphous SiO₂, at its (000-1) face, is 1.10 eV (52%) over one laboratory's measurement."], "members": [{"member": "at a depth of 1.3 Å (Ga147, which was bonded to three N and one O)", "note": "At mid-gap HSE06 has the charge +1 when bare, and +2 with the passivant. Bare: In HSE06 these atoms have left their sites in the clean stack, by up to 2.0 Å: in charge +3, +2, +1, 0 and −2, O241; in charge −1, C267. The energies and levels of such a charge include that rearrangement. Bare: In HSE06's charge +3 the stack's own anions have bonded to each other (N133–O241), which takes two holes. A level that makes such a bond may be the stack's own, and the search reaches it beside only some defects. With the passivant: In HSE06 these atoms have left their sites in the clean stack, by up to 1.9 Å: in charge +4 and +3, O241; in charge +2 and +1, C267 and O241; in charge 0, −1 and −2, C267. The energies and levels of such a charge include that rearrangement.", "HSE06": -1.09, "HISS": -1.35, "r²SCAN": -0.97}, {"member": "at a depth of 3.7 Å (Ga116, which was bonded to four N)", "note": "At mid-gap HSE06 has the charge +1 when bare, and +2 with the passivant. In HSE06's charge +2 and +1 the passivant isn't bonded to C267, as it is in the rest. A level between the two sorts moves the passivant, which may have a barrier.", "HSE06": -0.89, "HISS": -0.91, "r²SCAN": -0.66}, {"member": "at a depth of 6.3 Å (Ga87, which was bonded to four N)", "note": "At mid-gap HSE06 has the charge +1 when bare, and +2 with the passivant. In HSE06's charge +2 and +1 the passivant isn't bonded to C267, as it is in the rest. A level between the two sorts moves the passivant, which may have a barrier.", "HSE06": -0.8}]}, {"quantity": "the level +2/+1 with the passivant, in eV over the valence edge of GaN", "methods_and_checks": ["Plane-wave PAW DFT, with waves that fade out about a cutoff of 510 eV and end at 561, the one k-point (¼, ¼, ¼) and 0.01 eV of Gaussian smearing. The meta-GGA r²SCAN and the screened hybrid HSE06 each relaxed all the atoms, at a fixed lattice. The learned potential PET-MAD proposed the forms. Each defect is in its lowest held charge, and a group such as OH is whole unless a note says otherwise. A layer's band edges are calculated apart, in the same functional on a k-mesh, and lined up by the potential at its inner atoms. They are the bulk material's, and lack a thin layer's confinement, though a monolayer's are those of the lone sheet. A crystal's have r²SCAN's shift from spin–orbit coupling, which nothing else has, and a glass's lie in the tails of its bands. Against 10 measured activation energies of H₂'s reaction with dangling bonds and of the H's loss, with zero-point terms, HSE06 was 0.35 eV off on average (16% of their size). That missed our marks, but beat predicting no change between like cases. The others' mean misses were: HISS 0.36 eV (17%), r²SCAN 0.39 eV (18%). At the Si and Ge of a channel, its barriers counted from H₂ in the gas were on average 0.33 eV too low (21%), and its energies to free an H atom 0.48 eV too high (18%). Some of the measured barriers count from H₂ dissolved in the oxide, which could move that first error by 0.1 eV (6%) either way. Those are all in Si, SiGe, SiC or SiO₂, and no other material's, passivant's or step's energy was checked. r²SCAN's anharmonic X–H stretches were on average 2.6% from 12 measured ones, some of them on free surfaces. That failed our check, as it did no better between like cases than predicting no change. Against 10 measured levels of dangling bonds at Si and SiC under SiO₂, HSE06 was 0.58 eV off on average (28% of the gap). That failed our check, as it did no better between like cases than predicting no change. On Si its +1/0 levels were on average 0.31 eV too low (28%), and its 0/−1 levels 0.13 eV too high (12%). On SiC those of a C adatom over a second-layer C, which may not be the measured centre, were 2.01 eV too high (62%). On the hollow site, which was tried afterwards, its +1/0 level was 0.43 eV too low (13%), and its 0/−1 level 0.92 eV too high (28%). Against 46 measured levels of main-group defects in bulk crystals, placed in the middle of such stacks' channels, HSE06 gave a value for 43, and was 0.13 eV off on average (7% of the gap). That missed our marks, but beat predicting no change between like cases. Against 24 measured levels of transition metals placed likewise, HSE06 was 0.18 eV off on average (13% of the gap). That passed our check. Against 9 measured levels in insulators, which are less surely assigned, HSE06 gave a value for 7, and was 0.54 eV off on average (8% of the insulator's calculated gap), mostly too low. That missed our marks, but beat predicting no change between like cases. Against 36 measured valence offsets at insulators, HSE06 was 0.73 eV off on average (36% of their size), mostly too low. That missed our marks, but beat predicting no change between like cases. HSE06's isotropic hyperfine couplings were a median of 22% from 9 measured ones. That missed our marks, but beat predicting no change between like cases. For SiO₂ on the polar faces of GaN, the HSE06 barrier for holes from GaN into amorphous SiO₂, at its (0001) face, is 1.16 eV (53%) under the median of 4 laboratories' measurements, which span 1.4 eV. For SiO₂ on the polar faces of GaN, the HSE06 barrier for holes from GaN into amorphous SiO₂, at its (000-1) face, is 1.60 eV (60%) under the median of 2 laboratories' measurements, which span 1.1 eV. For SiO₂ on the polar faces of GaN, the HSE06 barrier for electrons from GaN into amorphous SiO₂, at its (0001) face, is 0.31 eV (11%) over one laboratory's measurement. For SiO₂ on the polar faces of GaN, the HSE06 barrier for electrons from GaN into amorphous SiO₂, at its (000-1) face, is 1.10 eV (52%) over one laboratory's measurement."], "members": [{"member": "at a depth of 1.3 Å (Ga147, which was bonded to three N and one O)", "note": "In HSE06 these two charges are never the lowest together. Bare: In HSE06 these atoms have left their sites in the clean stack, by up to 2.0 Å: in charge +3, +2, +1, 0 and −2, O241; in charge −1, C267. The energies and levels of such a charge include that rearrangement. Bare: In HSE06's charge +3 the stack's own anions have bonded to each other (N133–O241), which takes two holes. A level that makes such a bond may be the stack's own, and the search reaches it beside only some defects. With the passivant: In HSE06 these atoms have left their sites in the clean stack, by up to 1.9 Å: in charge +4 and +3, O241; in charge +2 and +1, C267 and O241; in charge 0, −1 and −2, C267. The energies and levels of such a charge include that rearrangement.", "HSE06": 2.05, "HISS": 2.45, "TASK": 1.47, "r²SCAN": 1.39}, {"member": "at a depth of 3.7 Å (Ga116, which was bonded to four N)", "note": "In HSE06 these two charges are never the lowest together. In HSE06's charge +2 and +1 the passivant isn't bonded to C267, as it is in the rest. A level between the two sorts moves the passivant, which may have a barrier.", "HSE06": 2.12, "HISS": 2.45, "TASK": 1.74, "r²SCAN": 1.52}, {"member": "at a depth of 6.3 Å (Ga87, which was bonded to four N)", "note": "In HSE06 these two charges are never the lowest together. In HSE06's charge +2 and +1 the passivant isn't bonded to C267, as it is in the rest. A level between the two sorts moves the passivant, which may have a barrier.", "HSE06": 2.16, "HISS": 2.48, "TASK": 1.79, "r²SCAN": 1.55}], "agreement": {"margin": 0.05, "HISS against HSE06": {"on_each_member's_sign": {"agree": 3, "disagree": 0}, "on_each_pair's_order": {"agree": 0, "disagree": 0, "too_close_to_tell": 3}, "mean_difference": 0.35, "mean_absolute_difference_as_percent_of_the_mean_size": 16.6, "mean_absolute_difference_in_changes_between_members_as_percent_of_their_mean_size": 72.7}, "TASK against HSE06": {"on_each_member's_sign": {"agree": 3, "disagree": 0}, "on_each_pair's_order": {"agree": 2, "disagree": 0, "too_close_to_tell": 1}, "mean_difference": -0.443, "mean_absolute_difference_as_percent_of_the_mean_size": 21.0, "mean_absolute_difference_in_changes_between_members_as_percent_of_their_mean_size": 190.9}, "r²SCAN against HSE06": {"on_each_member's_sign": {"agree": 3, "disagree": 0}, "on_each_pair's_order": {"agree": 2, "disagree": 0, "too_close_to_tell": 1}, "mean_difference": -0.623, "mean_absolute_difference_as_percent_of_the_mean_size": 29.5, "mean_absolute_difference_in_changes_between_members_as_percent_of_their_mean_size": 54.5}}}, {"quantity": "the level +2/0 with the passivant, in eV over the valence edge of GaN", "methods_and_checks": ["Plane-wave PAW DFT, with waves that fade out about a cutoff of 510 eV and end at 561, the one k-point (¼, ¼, ¼) and 0.01 eV of Gaussian smearing. The meta-GGA r²SCAN and the screened hybrid HSE06 each relaxed all the atoms, at a fixed lattice. The learned potential PET-MAD proposed the forms. Each defect is in its lowest held charge, and a group such as OH is whole unless a note says otherwise. A layer's band edges are calculated apart, in the same functional on a k-mesh, and lined up by the potential at its inner atoms. They are the bulk material's, and lack a thin layer's confinement, though a monolayer's are those of the lone sheet. A crystal's have r²SCAN's shift from spin–orbit coupling, which nothing else has, and a glass's lie in the tails of its bands. Against 10 measured activation energies of H₂'s reaction with dangling bonds and of the H's loss, with zero-point terms, HSE06 was 0.35 eV off on average (16% of their size). That missed our marks, but beat predicting no change between like cases. The others' mean misses were: HISS 0.36 eV (17%), r²SCAN 0.39 eV (18%). At the Si and Ge of a channel, its barriers counted from H₂ in the gas were on average 0.33 eV too low (21%), and its energies to free an H atom 0.48 eV too high (18%). Some of the measured barriers count from H₂ dissolved in the oxide, which could move that first error by 0.1 eV (6%) either way. Those are all in Si, SiGe, SiC or SiO₂, and no other material's, passivant's or step's energy was checked. r²SCAN's anharmonic X–H stretches were on average 2.6% from 12 measured ones, some of them on free surfaces. That failed our check, as it did no better between like cases than predicting no change. Against 10 measured levels of dangling bonds at Si and SiC under SiO₂, HSE06 was 0.58 eV off on average (28% of the gap). That failed our check, as it did no better between like cases than predicting no change. On Si its +1/0 levels were on average 0.31 eV too low (28%), and its 0/−1 levels 0.13 eV too high (12%). On SiC those of a C adatom over a second-layer C, which may not be the measured centre, were 2.01 eV too high (62%). On the hollow site, which was tried afterwards, its +1/0 level was 0.43 eV too low (13%), and its 0/−1 level 0.92 eV too high (28%). Against 46 measured levels of main-group defects in bulk crystals, placed in the middle of such stacks' channels, HSE06 gave a value for 43, and was 0.13 eV off on average (7% of the gap). That missed our marks, but beat predicting no change between like cases. Against 24 measured levels of transition metals placed likewise, HSE06 was 0.18 eV off on average (13% of the gap). That passed our check. Against 9 measured levels in insulators, which are less surely assigned, HSE06 gave a value for 7, and was 0.54 eV off on average (8% of the insulator's calculated gap), mostly too low. That missed our marks, but beat predicting no change between like cases. Against 36 measured valence offsets at insulators, HSE06 was 0.73 eV off on average (36% of their size), mostly too low. That missed our marks, but beat predicting no change between like cases. HSE06's isotropic hyperfine couplings were a median of 22% from 9 measured ones. That missed our marks, but beat predicting no change between like cases. For SiO₂ on the polar faces of GaN, the HSE06 barrier for holes from GaN into amorphous SiO₂, at its (0001) face, is 1.16 eV (53%) under the median of 4 laboratories' measurements, which span 1.4 eV. For SiO₂ on the polar faces of GaN, the HSE06 barrier for holes from GaN into amorphous SiO₂, at its (000-1) face, is 1.60 eV (60%) under the median of 2 laboratories' measurements, which span 1.1 eV. For SiO₂ on the polar faces of GaN, the HSE06 barrier for electrons from GaN into amorphous SiO₂, at its (0001) face, is 0.31 eV (11%) over one laboratory's measurement. For SiO₂ on the polar faces of GaN, the HSE06 barrier for electrons from GaN into amorphous SiO₂, at its (000-1) face, is 1.10 eV (52%) over one laboratory's measurement."], "members": [{"member": "at a depth of 1.3 Å (Ga147, which was bonded to three N and one O)", "note": "Bare: In HSE06 these atoms have left their sites in the clean stack, by up to 2.0 Å: in charge +3, +2, +1, 0 and −2, O241; in charge −1, C267. The energies and levels of such a charge include that rearrangement. Bare: In HSE06's charge +3 the stack's own anions have bonded to each other (N133–O241), which takes two holes. A level that makes such a bond may be the stack's own, and the search reaches it beside only some defects. With the passivant: In HSE06 these atoms have left their sites in the clean stack, by up to 1.9 Å: in charge +4 and +3, O241; in charge +2 and +1, C267 and O241; in charge 0, −1 and −2, C267. The energies and levels of such a charge include that rearrangement.", "HSE06": 1.8, "HISS": 2.1, "TASK": 1.49, "r²SCAN": 1.28}, {"member": "at a depth of 3.7 Å (Ga116, which was bonded to four N)", "note": "In HSE06's charge +2 and +1 the passivant isn't bonded to C267, as it is in the rest. A level between the two sorts moves the passivant, which may have a barrier.", "HSE06": 1.85, "HISS": 2.23, "TASK": 1.41, "r²SCAN": 1.27}, {"member": "at a depth of 6.3 Å (Ga87, which was bonded to four N)", "note": "In HSE06's charge +2 and +1 the passivant isn't bonded to C267, as it is in the rest. A level between the two sorts moves the passivant, which may have a barrier.", "HSE06": 2.11, "HISS": 2.48, "TASK": 1.72, "r²SCAN": 1.54}], "agreement": {"margin": 0.05, "HISS against HSE06": {"on_each_member's_sign": {"agree": 3, "disagree": 0}, "on_each_pair's_order": {"agree": 2, "disagree": 0, "too_close_to_tell": 1}, "mean_difference": 0.35, "mean_absolute_difference_as_percent_of_the_mean_size": 18.2, "mean_absolute_difference_in_changes_between_members_as_percent_of_their_mean_size": 25.8}, "TASK against HSE06": {"on_each_member's_sign": {"agree": 3, "disagree": 0}, "on_each_pair's_order": {"agree": 2, "disagree": 0, "too_close_to_tell": 1}, "mean_difference": -0.38, "mean_absolute_difference_as_percent_of_the_mean_size": 19.8, "mean_absolute_difference_in_changes_between_members_as_percent_of_their_mean_size": 41.9}, "r²SCAN against HSE06": {"on_each_member's_sign": {"agree": 3, "disagree": 0}, "on_each_pair's_order": {"agree": 2, "disagree": 0, "too_close_to_tell": 1}, "mean_difference": -0.557, "mean_absolute_difference_as_percent_of_the_mean_size": 29.0, "mean_absolute_difference_in_changes_between_members_as_percent_of_their_mean_size": 19.4}}}, {"quantity": "the level +1/0 with the passivant, in eV over the valence edge of GaN", "methods_and_checks": ["Plane-wave PAW DFT, with waves that fade out about a cutoff of 510 eV and end at 561, the one k-point (¼, ¼, ¼) and 0.01 eV of Gaussian smearing. The meta-GGA r²SCAN and the screened hybrid HSE06 each relaxed all the atoms, at a fixed lattice. The learned potential PET-MAD proposed the forms. Each defect is in its lowest held charge, and a group such as OH is whole unless a note says otherwise. A layer's band edges are calculated apart, in the same functional on a k-mesh, and lined up by the potential at its inner atoms. They are the bulk material's, and lack a thin layer's confinement, though a monolayer's are those of the lone sheet. A crystal's have r²SCAN's shift from spin–orbit coupling, which nothing else has, and a glass's lie in the tails of its bands. Against 10 measured activation energies of H₂'s reaction with dangling bonds and of the H's loss, with zero-point terms, HSE06 was 0.35 eV off on average (16% of their size). That missed our marks, but beat predicting no change between like cases. The others' mean misses were: HISS 0.36 eV (17%), r²SCAN 0.39 eV (18%). At the Si and Ge of a channel, its barriers counted from H₂ in the gas were on average 0.33 eV too low (21%), and its energies to free an H atom 0.48 eV too high (18%). Some of the measured barriers count from H₂ dissolved in the oxide, which could move that first error by 0.1 eV (6%) either way. Those are all in Si, SiGe, SiC or SiO₂, and no other material's, passivant's or step's energy was checked. r²SCAN's anharmonic X–H stretches were on average 2.6% from 12 measured ones, some of them on free surfaces. That failed our check, as it did no better between like cases than predicting no change. Against 10 measured levels of dangling bonds at Si and SiC under SiO₂, HSE06 was 0.58 eV off on average (28% of the gap). That failed our check, as it did no better between like cases than predicting no change. On Si its +1/0 levels were on average 0.31 eV too low (28%), and its 0/−1 levels 0.13 eV too high (12%). On SiC those of a C adatom over a second-layer C, which may not be the measured centre, were 2.01 eV too high (62%). On the hollow site, which was tried afterwards, its +1/0 level was 0.43 eV too low (13%), and its 0/−1 level 0.92 eV too high (28%). Against 46 measured levels of main-group defects in bulk crystals, placed in the middle of such stacks' channels, HSE06 gave a value for 43, and was 0.13 eV off on average (7% of the gap). That missed our marks, but beat predicting no change between like cases. Against 24 measured levels of transition metals placed likewise, HSE06 was 0.18 eV off on average (13% of the gap). That passed our check. Against 9 measured levels in insulators, which are less surely assigned, HSE06 gave a value for 7, and was 0.54 eV off on average (8% of the insulator's calculated gap), mostly too low. That missed our marks, but beat predicting no change between like cases. Against 36 measured valence offsets at insulators, HSE06 was 0.73 eV off on average (36% of their size), mostly too low. That missed our marks, but beat predicting no change between like cases. HSE06's isotropic hyperfine couplings were a median of 22% from 9 measured ones. That missed our marks, but beat predicting no change between like cases. For SiO₂ on the polar faces of GaN, the HSE06 barrier for holes from GaN into amorphous SiO₂, at its (0001) face, is 1.16 eV (53%) under the median of 4 laboratories' measurements, which span 1.4 eV. For SiO₂ on the polar faces of GaN, the HSE06 barrier for holes from GaN into amorphous SiO₂, at its (000-1) face, is 1.60 eV (60%) under the median of 2 laboratories' measurements, which span 1.1 eV. For SiO₂ on the polar faces of GaN, the HSE06 barrier for electrons from GaN into amorphous SiO₂, at its (0001) face, is 0.31 eV (11%) over one laboratory's measurement. For SiO₂ on the polar faces of GaN, the HSE06 barrier for electrons from GaN into amorphous SiO₂, at its (000-1) face, is 1.10 eV (52%) over one laboratory's measurement."], "members": [{"member": "at a depth of 1.3 Å (Ga147, which was bonded to three N and one O)", "note": "In HSE06 these two charges are never the lowest together. Bare: In HSE06 these atoms have left their sites in the clean stack, by up to 2.0 Å: in charge +3, +2, +1, 0 and −2, O241; in charge −1, C267. The energies and levels of such a charge include that rearrangement. Bare: In HSE06's charge +3 the stack's own anions have bonded to each other (N133–O241), which takes two holes. A level that makes such a bond may be the stack's own, and the search reaches it beside only some defects. With the passivant: In HSE06 these atoms have left their sites in the clean stack, by up to 1.9 Å: in charge +4 and +3, O241; in charge +2 and +1, C267 and O241; in charge 0, −1 and −2, C267. The energies and levels of such a charge include that rearrangement.", "HSE06": 1.56, "HISS": 1.76, "TASK": 1.52, "r²SCAN": 1.16}, {"member": "at a depth of 3.7 Å (Ga116, which was bonded to four N)", "note": "In HSE06 these two charges are never the lowest together. In HSE06's charge +2 and +1 the passivant isn't bonded to C267, as it is in the rest. A level between the two sorts moves the passivant, which may have a barrier.", "HSE06": 1.58, "HISS": 2.01, "TASK": 1.09, "r²SCAN": 1.03}, {"member": "at a depth of 6.3 Å (Ga87, which was bonded to four N)", "note": "In HSE06 these two charges are never the lowest together. In HSE06's charge +2 and +1 the passivant isn't bonded to C267, as it is in the rest. A level between the two sorts moves the passivant, which may have a barrier.", "HSE06": 2.07, "HISS": 2.48, "TASK": 1.65, "r²SCAN": 1.54}], "agreement": {"margin": 0.05, "HISS against HSE06": {"on_each_member's_sign": {"agree": 3, "disagree": 0}, "on_each_pair's_order": {"agree": 2, "disagree": 0, "too_close_to_tell": 1}, "mean_difference": 0.347, "mean_absolute_difference_as_percent_of_the_mean_size": 20.0, "mean_absolute_difference_in_changes_between_members_as_percent_of_their_mean_size": 45.1}, "TASK against HSE06": {"on_each_member's_sign": {"agree": 3, "disagree": 0}, "on_each_pair's_order": {"agree": 2, "disagree": 0, "too_close_to_tell": 1}, "mean_difference": -0.317, "mean_absolute_difference_as_percent_of_the_mean_size": 18.2, "mean_absolute_difference_in_changes_between_members_as_percent_of_their_mean_size": 88.2}, "r²SCAN against HSE06": {"on_each_member's_sign": {"agree": 3, "disagree": 0}, "on_each_pair's_order": {"agree": 2, "disagree": 0, "too_close_to_tell": 1}, "mean_difference": -0.493, "mean_absolute_difference_as_percent_of_the_mean_size": 28.4, "mean_absolute_difference_in_changes_between_members_as_percent_of_their_mean_size": 29.4}}}]}